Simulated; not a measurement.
{"formula": "Mn2PtAl", "space_group": "I-4m2", "property": "relaxed structure and formation energy", "method": {"name": "r²SCAN", "program": "dft", "known_error": "On magnetic metals in our tests, it missed measured formation enthalpies by 0.08 eV per atom and volumes by 2% on average. Its competing phases and elements may have used any of our builds. Put on one zero, their energies agreed within 0.13 meV per atom in nine of ten, but about one magnetic run in fifty ended in another state."}, "notes": ["A learned potential took the relaxation's first steps, and DFT finished it. No distortion of lower symmetry was looked for, except any that an order of spins or orbitals brings, so the crystal may be unstable against one.", "The values with spin–orbit coupling rest on a further run, with no atom moved and the spins started along c. All the others leave it out.", "The hull is built from a list of measured and predicted phases of these elements, in the same method. Most of those were relaxed by a learned potential and then loosely by DFT, which in a few left the potential's cell as it was.", "In our tests the cohesive energies of 22 transition metals missed by 0.4 eV per atom on average, and a compound carries its elements' errors in proportion.", "The states at the Fermi level are averaged over about 0.1 eV.", "A label such as Mn1 counts that element's sites, in the structure's order.", "The formation energy is relative to antiferromagnetic δ-Mn (lower in r²SCAN than its usual form), fcc Pt and fcc Al.", "Our list of phases has no other structure of this formula, so none was compared.", "r²SCAN can give a metal moments that are too large, or that the real one lacks, and can choose the wrong order.", "r²SCAN's large moments on Mn made several metals' volumes over 5% too large in our tests."], "caution": "Some of these results are doubtful; see the notes after them.", "structure": {"cell": {"a": 3.959, "c": 7.319}, "sites": [["Mn", "2a", 0, 0, 0], ["Mn", "2c", 0, 0.5, 0.25], ["Pt", "2b", 0, 0, 0.5], ["Al", "2d", 0, 0.5, 0.75]], "relaxed_in": "r²SCAN", "before_relaxation": {"source": "a calculated one from the Alexandria database", "space_group": "I-4m2", "cell": {"a": 3.916, "c": 7.18}, "sites": [["Mn", "2a", 0, 0, 0], ["Mn", "2c", 0, 0.5, 0.25], ["Pt", "2b", 0, 0, 0.5], ["Al", "2d", 0, 0.5, 0.75]]}}, "values": {"formation_energy_eV_per_atom": -0.626, "energy_above_hull_meV_per_atom": 4, "cohesive_energy_eV_per_atom": 4.56, "band_gap_eV": 0.0, "states_at_fermi_level_per_eV_per_atom": 0.44, "unenhanced_sommerfeld_coefficient_mJ_per_K2_per_mol_of_atoms": 1.04, "density_g_per_cm3": 9.61, "volume_Å3_per_atom": 14.34, "magnetic_order": "antiferromagnetic", "kind_of_order_is_decided_in_this_method": true, "net_moment_μB_per_formula_unit": 0.0, "formation_energy_with_spin_orbit_eV_per_atom": -0.619, "band_gap_with_spin_orbit_eV": 0.0, "states_at_fermi_level_with_spin_orbit_per_eV_per_atom": 0.44, "dimensions_of_bonding": 3, "is_polar": false, "nearest_neighbours_Å": {"Mn–Al": 2.7, "Mn–Mn": 2.7, "Mn–Pt": 2.7}, "neighbours": {"Mn1": "4 Mn at 2.70 Å, 4 Al at 2.70 Å and 4 Pt at 2.80 Å [cuboctahedron]", "Mn2": "4 Mn at 2.70 Å, 4 Pt at 2.70 Å and 4 Al at 2.80 Å [cuboctahedron]", "Pt": "8 Mn (4 at 2.70 and 4 at 2.80 Å) and 4 Al at 2.70 Å [cuboctahedron]", "Al": "8 Mn (4 at 2.70 and 4 at 2.80 Å) and 4 Pt at 2.70 Å [cuboctahedron]"}, "shortest_distances_of_other_pairs_Å": {"Pt–Pt": 3.96, "Al–Al": 3.96}, "lowest_mixture_of_other_formulas": [{"formula": "MnPtAl", "space_group": "P6_3/mmc", "share_of_atoms": 0.6, "formation_energy_eV_per_atom": -0.828, "structure_is_from": "the Materials Project"}, {"formula": "Mn3Al", "space_group": "I4/mmm", "share_of_atoms": 0.2, "formation_energy_eV_per_atom": -0.186, "structure_is_from": "our own calculations"}, {"formula": "Mn3Pt", "space_group": "I4/mmm", "share_of_atoms": 0.2, "formation_energy_eV_per_atom": -0.479, "structure_is_by_analogy": true}], "energy_above_that_mixture_meV_per_atom": 4}, "notes_on_the_results": {"notes": ["In its magnetic order, a distortion strains the crystal by up to 1.2% and shifts atoms by up to 0.04 Å, which is averaged out in the structure that is given."]}, "run_times": {"relaxation_and_ground_state": ["The learned potential PET-OMat, first guess at the structure, which DFT may not use (4 atoms): 12 s on 4 vCPUs (AMD EPYC).", "r²SCAN single point, 14 runs (spin-polarised): from 5 s (4 atoms, 200 k-points) to 38 s (16 atoms, 200 k-points, light settings) on 4 vCPUs (AMD EPYC), summing to 4.1 min.", "r²SCAN single point, 10 runs (spin-polarised): from 8 s (8 atoms, 500 k-points, light settings) to 25 s (8 atoms, 800 k-points) on 16 vCPUs (AMD EPYC), summing to 2.3 min.", "r²SCAN relaxation, 4 runs (4 atoms, spin-polarised): from 26 s (800 k-points, 8 steps) to 51 s (576 k-points, 13 steps) on 4 vCPUs (AMD EPYC), summing to 2.3 min.", "r²SCAN relaxation, 7 runs (spin-polarised): from 19 s (8 atoms, 375 k-points, 6 steps) to 48 s (8 atoms, 375 k-points, 11 steps) on 16 vCPUs (AMD EPYC), summing to 3.0 min.", "r²SCAN single point with band energies (8 atoms, 800 k-points, bands at 548 k-points, spin-polarised): 47 s on 16 vCPUs (AMD EPYC).", "r²SCAN single point with density of states (8 atoms, 192 k-points, 1,536-point k-mesh for the density of states, spin-polarised): 16 s on 16 vCPUs (AMD EPYC).", "r²SCAN+SOC single point with density of states (8 atoms, 192 k-points, 1,536-point k-mesh for the density of states): 58 s on 16 vCPUs (AMD EPYC).", "Together these used 2.4 vCPU-hours."]}}